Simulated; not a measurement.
{"film": "amorphous In–Ga–Zn oxide (In:Ga:Zn = 1:1:2)", "defect": "one added Cl", "series": "Added Cl atoms in amorphous In–Ga–Zn oxide (In:Ga:Zn = 1:1:2), from site to site", "method": "Plane-wave PAW DFT in our DFT code, at the one k-point (¼, ¼, ¼) and at the film's own fixed lattice. r²SCAN found the structures, with the middle of a smooth cutoff at 330 eV in the searches and then at 540 eV. HSE06, DD-PBE0 and HISS are single points at those structures, at 510 eV. DD-PBE0 has 1/ε∞ = 0.28 of exact exchange, by the film's calculated ε∞, and HISS is a double range-separated hybrid. An even number of electrons was relaxed without spin, and then tested for a lower magnetic state in r²SCAN, but not in the hybrids. \"HSE06, relaxed\" is no single point, but has each structure converged again in HSE06. At each charge DFT relaxed starting structures about the site. Where a first round of those gave a form of the wanted sort, with an even number of electrons, a learned potential proposed more. The lowest form of that sort was taken, which needn't be the lowest in the cell. Where hops were searched, it then settled, step by step, into any lower minimum that it reaches with its charge kept, either over less than 0.2 eV or, if that minimum is no hop away, by a way no higher than its lowest hop. The film wasn't annealed about it. Only the ion Cl⁻ was searched, between the film's atoms or in the place of an O that it pushes out. The first starts lay within about 3.5 Å of the chosen O, and were followed wherever they relaxed to. A formation energy has the Fermi level at the same method's conduction edge, counts Cl from ½Cl₂ at rest, and has Kumagai and Oba's correction for a charge's images. The edges are from a 2×2×2 mesh through Γ. Electrons that spread over more than a quarter of the atoms are the band's, and give no value. Atoms' charges and spins, lengths and harmonic wavenumbers are r²SCAN's, the last with all but the defect's own atoms held. A free energy adds the ideal gases, those atoms' modes and an O₂'s spin states, less the chosen O's three modes for each O of the film that those atoms include or replace, and no other change in the film's vibrations or edges. To see whether the glass itself had relaxed, each of r²SCAN's forms was undone and relaxed, which can miss a gain. A form one hop away wasn't, and may include one. It's the end of a hop that was recorded, and others may end lower. In, Ga and Zn count as bonded to O, F or N within 2.65, 2.35 and 2.5 Å, and to Cl within 0.35 more. Two anions are bonded within 2.1 Å, or 2.3 with Cl. A metal's count of O leaves out an added O₂. Its bond to O is broken or made if it passes that length by 0.15 Å on both sides. Coordinates are in Å from the middle of the defect's anions, or from the O that has most of a lone hole, as are a form's distances to the chosen site and to other forms. The film's change leaves out any atom that is added or taken out, with its bonds.", "film's_making": "The film is modelled by 8 cubic, periodic and stoichiometric cells of 162 atoms, with no surface and no hydrogen of their own. A learned potential cooled each from a melt, at 30 K/ps from 1,900 to 700 K, at no pressure. Most compositions were cooled more slowly, but those like this one then tend to crystallise. r²SCAN relaxed the cells to zero pressure, though a cube keeps a shear stress of about 1 GPa, and aged them: it put a vacancy (neutral, and +2) or a proton at each O, or a hydride beside each metal atom, relaxed, undid that and relaxed again, and kept any form that was over 0.04 eV lower with no O–O or metal–metal bond. A wider search can still find lower ones. A sputtered or ALD film isn't made so, and its structure may differ.", "known_errors": "At 30 sites of ten such defects in three compositions, r²SCAN's search was repeated with up to twice the starts and other random shakes. Of their 55 forms, 51 kept their energy within 0.05 eV. The other four differed by 0.3 to 0.5 eV (20 to 35% of r²SCAN's mean gap), two each way, so a search can miss a lower form. In cells four times as large, relaxed again in r²SCAN at the lower cutoff and with no new search, 55 formation energies moved by 0.13 eV, and 39 levels by 0.12 (root mean squares; both about 9% of that gap). Those of charged added O, of two holes and of two trapped electrons moved by up to 0.5. At the same structures, 16 r²SCAN levels differed in VASP by 0.04 eV, and 47 formation energies by 0.08 (root mean squares; 3 and 6% of that gap).", "lab_check": "No energy or level of this defect in an amorphous film was compared with a measurement, so those and their trends with composition are unchecked. In crystals, the enthalpies of making ZnCl₂, GaCl₃ and InCl₃ from their metals' oxides and Cl₂, with O₂ given off, were compared with measured ones, at 298 K and with r²SCAN's harmonic modes. HSE06's were 0.06 eV off for each Cl (a root mean square; 25% of these small enthalpies), within our bar of 0.2 eV, r²SCAN's 28%, DD-PBE0's 24% and HISS's 9%. HSE06's changes between metals were off by 12% of the measured changes, within our bar of 50%. None has dispersion, which would lower these open crystals, so errors may cancel there. HSE06's gap of amorphous InGaZnO₄ is 21% under measured ones, and DD-PBE0's and HISS's are 8 to 9% over.", "cell": {"atoms": "In18 Ga18 Zn36 O90", "side_Å": 12.73, "film's_density_g/cm³": 5.67}, "site": "cell 8, site 133, an O that was chosen at random, apart from its cell's others", "cell's_gap_eV": {"r²SCAN": 1.32, "HSE06": 2.43, "DD-PBE0": 3.41, "HISS": 3.34, "HSE06, relaxed": 2.46}, "calculated_static_permittivity_in_the_correction": 11.5, "charges": [{"charge": "−1", "starting_structures": "45", "it_is": "a chloride ion", "its_anions": [{"atom": "Cl", "its_metals_(and_how_many_O_each_has)": "Zn at 2.25 Å (3 O), Zn at 2.37 Å (3 O), Zn at 2.55 Å (4 O)", "Bader_charge_e": -0.65}], "from_the_chosen_site_Å": 4.14, "film's_change": {"furthest_move": "O by 2.01 Å", "move_over_0.5_Å": "1 O and 2 Zn", "bonds_broken": "2 Zn–O", "bonds_made": "1 In–O and 1 Zn–O"}, "atoms_within_3.5_Å_xyz": "Cl 0.00 0.00 0.00; Zn 0.73 -2.00 0.73; Zn -1.45 0.34 1.85; Zn -1.15 1.35 -1.82; O -2.49 0.01 -1.52; O 1.17 2.01 -1.82; O -0.59 1.99 2.12; O 2.59 -1.46 0.74; Zn 2.90 0.41 1.36; O -3.23 0.18 1.16; In -3.07 -1.55 -0.24; O -0.02 -2.48 2.44", "its_own_atoms'_wavenumbers_cm⁻¹": [280, 195, 137], "formation_energy_eV": {"r²SCAN": -0.67, "HSE06": -0.61, "DD-PBE0": -1.14, "HISS": -1.41, "HSE06, relaxed": -0.64}, "of_which_the_images'_correction_in_r²SCAN_eV": 0.13, "to_add_for_a_free_energy_eV": {"against": "1 bar of Cl₂", "100 °C": 0.34}}], "note_on_the_runs": "A run of rough relaxations has up to four, with the time of all and the steps of the longest.", "run_times": ["rough r²SCAN relaxations of a search, in our DFT code, 13 runs (162 to 163 atoms): 68 to 2,066 s each on 4 vCPUs (AMD EPYC, Intel Xeon).", "relaxations with a learned potential, and not DFT (163 atoms): 7 s on one shared H100.", "r²SCAN relaxation and single point, in our DFT code, 2 runs (162 to 163 atoms): 287 to 337 s each on 8 vCPUs (AMD EPYC, Intel Xeon).", "single points in HSE06, DD-PBE0, HISS, with the search for lower states, in our DFT code (163 atoms): 41 s on one H100.", "HSE06 relaxation and single point, in our DFT code (163 atoms): 33 s on one H100.", "r²SCAN force constants by finite differences, in our DFT code, 2 runs (162 to 163 atoms): 232 to 645 s each on 8 vCPUs (AMD EPYC, Intel Xeon).", "the molecule Cl₂ in each method, with its modes, in our DFT code (2 atoms): 194 s on 8 vCPUs (Intel Xeon).", "rough r²SCAN relaxations of a search, in our DFT code (162 atoms): 45 s on 8 vCPUs (AMD EPYC).", "single points in HSE06, DD-PBE0, HISS, with the search for lower states, in our DFT code (162 atoms): 41 s on one H200.", "HSE06 relaxation and single point, in our DFT code (162 atoms): 23 s on one H200.", "single points in r²SCAN, HSE06, DD-PBE0, HISS, with the search for lower states, in our DFT code (162 atoms): 154 s on one H200.", "single points in HSE06, with the search for lower states, in our DFT code (162 atoms): 38 s on one H200."]}